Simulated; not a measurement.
{"formula": "Nb2Mn3Ge", "space_group": "R-3m", "property": "relaxed structure and formation energy", "method": {"name": "r²SCAN", "program": "dft", "known_error": "On magnetic metals in our tests, it missed measured formation enthalpies by 0.08 eV per atom and volumes by 2% on average. Its competing phases and elements may have used any of our builds. Put on one zero, their energies agreed within 0.13 meV per atom in nine of ten, but about one magnetic run in fifty ended in another state."}, "notes": ["A learned potential took the relaxation's first steps, and DFT finished it. No distortion of lower symmetry was looked for, except any that an order of spins or orbitals brings, so the crystal may be unstable against one.", "The hull is built from a list of measured and predicted phases of these elements, in the same method. Most of those were relaxed by a learned potential and then loosely by DFT, which in a few left the potential's cell as it was.", "In our tests the cohesive energies of 22 transition metals missed by 0.4 eV per atom on average, and a compound carries its elements' errors in proportion.", "The states at the Fermi level are averaged over about 0.1 eV.", "The formation energy is relative to bcc Nb, antiferromagnetic δ-Mn (lower in r²SCAN than its usual form) and diamond Ge.", "r²SCAN can give a metal moments that are too large, or that the real one lacks, and can choose the wrong order."], "caution": "Some of these results are doubtful; see the notes after them.", "values": {"formation_energy_eV_per_atom": -0.22, "energy_above_hull_meV_per_atom": 35, "cohesive_energy_eV_per_atom": 4.63, "band_gap_eV": 0.0, "states_at_fermi_level_per_eV_per_atom": 0.37, "unenhanced_sommerfeld_coefficient_mJ_per_K2_per_mol_of_atoms": 0.87, "density_g_per_cm3": 7.95, "volume_Å3_per_atom": 14.73, "magnetic_order": "antiferromagnetic", "kind_of_order_is_decided_in_this_method": false, "net_moment_μB_per_formula_unit": 0.0, "dimensions_of_bonding": 3, "is_polar": false, "nearest_neighbours_Å": {"Mn–Mn": 2.48, "Mn–Ge": 2.52, "Nb–Ge": 2.91}, "neighbours": {"Nb": "3 Ge at 2.91 Å, 9 Mn (6 at 2.93 and 3 at 2.96 Å) and 4 Nb (3 at 3.04 and 1 at 3.12 Å)", "Mn": "4 Mn at 2.48 Å, 2 Ge at 2.52 Å and 6 Nb (4 at 2.93 and 2 at 2.96 Å) [icosahedron]", "Ge": "6 Mn at 2.52 Å and 6 Nb at 2.91 Å [icosahedron]"}, "lowest_mixture_of_other_formulas": [{"formula": "Nb2Ge", "space_group": "Pnma", "share_of_atoms": 0.5, "formation_energy_eV_per_atom": -0.511, "structure_is_from": "Alexandria"}, {"formula": "Mn", "share_of_atoms": 0.5}], "energy_above_that_mixture_meV_per_atom": 35}, "structure": {"cell": {"a": 4.962, "c": 12.439}, "sites": [["Nb", "6c", 0, 0, 0.3747], ["Mn", "9d", 0.5, 0, 0.5], ["Ge", "3a", 0, 0, 0]], "relaxed_in": "r²SCAN", "before_relaxation": {"source": "a calculated one from the Alexandria database", "space_group": "R-3m", "cell": {"a": 4.884, "c": 12.113}, "sites": [["Nb", "6c", 0, 0, 0.3773], ["Mn", "9d", 0.5, 0, 0.5], ["Ge", "3a", 0, 0, 0]]}}, "notes_on_the_results": {"notes": ["Another structure of this formula, one built by analogy with a form of Nb₂Co₃Ge, in space group P6_3/mmc, lies 19 meV per atom below the crystal. That structure has a formation energy of −0.240 eV per atom and 14.7 Å³ per atom, and is listed with 12 atoms in its primitive cell. On its own mesh of k-points, that structure's gap is zero in r²SCAN.", "The magnetic order is undecided, since the runs disagree on how the lowest states rank.", "A non-collinear magnetic order, of which none was calculated, is likely to be lower.", "In its magnetic order, a distortion strains the crystal by up to 0.9% and shifts atoms by up to 0.09 Å, which is averaged out in the structure that is given."]}, "run_times": {"relaxation_and_ground_state": ["The learned potential PET-OMat, first guess at the structure, which DFT may not use (6 atoms): 10 s on 4 vCPUs (Intel Xeon).", "r²SCAN single point, 9 runs (6 atoms, spin-polarised): from 18 s (5×5×5 k-mesh) to 45 s (8×8×8 k-mesh, light settings) on 4 vCPUs (Intel Xeon), summing to 5.0 min.", "r²SCAN relaxation, 7 runs (spin-polarised): from 10 s (6 atoms, 448 k-points, 6 steps) to 86 s (12 atoms, 256 k-points, 7 steps) on 16 vCPUs (Intel Xeon), summing to 4.1 min.", "r²SCAN single point, 14 runs: from 7 s (6 atoms, 7×7×7 k-mesh, light settings) to 28 s (6 atoms, 1,024 k-points, spin-polarised) on 4 vCPUs (Intel Xeon), summing to 4.0 min.", "r²SCAN single point, 14 runs (12 atoms, spin-polarised): from 9 s (196 k-points, light settings) to 58 s (490 k-points) on 16 vCPUs, summing to 4.7 min.", "r²SCAN single point with band energies (12 atoms, 490 k-points, bands at 372 k-points, spin-polarised): 1.9 min on 16 vCPUs (Intel Xeon).", "Together these used 3.5 vCPU-hours."]}}